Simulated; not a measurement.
{"formula": "Zr3Pt12Al", "space_group": "P4/mmm", "property": "relaxed structure and formation energy", "method": {"name": "r²SCAN", "program": "our DFT code", "known_error": "On alloys and other crystals with few anions or none in our tests, it missed measured formation enthalpies by 0.05 eV per atom and volumes by 1.5% on average. Its competing phases and elements may have used any of our builds. Put on one zero, their energies agreed within 0.13 meV per atom in nine of ten, but about one magnetic run in fifty ended in another state."}, "notes": ["A learned potential took the relaxation's first steps, and DFT finished it. No distortion of lower symmetry was looked for, except any that an order of spins or orbitals brings, so the crystal may be unstable against one.", "The values with spin–orbit coupling rest on a further run, with no atom moved. All the others leave it out. In our tests on six compounds, our DFT code and VASP differed by 0.01 eV per atom on average in the coupling's effect on the formation energy.", "The hull is built from a list of measured and predicted phases of these elements, in the same method. Most of those were relaxed by a learned potential and then loosely by DFT, which in a few left the potential's cell as it was.", "In our tests the cohesive energies of 22 transition metals missed by 0.4 eV per atom on average, and a compound carries its elements' errors in proportion.", "The states at the Fermi level are averaged over about 0.1 eV.", "A label such as Zr1 counts that element's sites, in the structure's order.", "The formation energy is relative to ω-Zr (lower in r²SCAN than its usual form), fcc Pt and fcc Al.", "Our list of phases has no other structure of this formula, so none was compared."], "structure": {"cell": {"a": 3.999, "c": 15.89}, "sites": [["Zr", "1a", 0, 0, 0], ["Zr", "2g", 0, 0, 0.2559], ["Pt", "1c", 0.5, 0.5, 0], ["Pt", "1d", 0.5, 0.5, 0.5], ["Pt", "2h", 0.5, 0.5, 0.2534], ["Pt", "4i", 0, 0.5, 0.1268], ["Pt", "4i", 0, 0.5, 0.3799], ["Al", "1b", 0, 0, 0.5]], "relaxed_in": "r²SCAN", "before_relaxation": {"source": "a guess, made by putting other elements into a known structure and scaling its cell", "space_group": "P4/mmm", "cell": {"a": 4.032, "c": 16.156}, "sites": [["Zr", "1a", 0, 0, 0], ["Zr", "2g", 0, 0, 0.2521], ["Pt", "1c", 0.5, 0.5, 0], ["Pt", "1d", 0.5, 0.5, 0.5], ["Pt", "2h", 0.5, 0.5, 0.2482], ["Pt", "4i", 0, 0.5, 0.1241], ["Pt", "4i", 0, 0.5, 0.371], ["Al", "1b", 0, 0, 0.5]]}}, "values": {"formation_energy_eV_per_atom": -1.024, "energy_above_hull_meV_per_atom": 1, "cohesive_energy_eV_per_atom": 6.58, "band_gap_eV": 0.0, "states_at_fermi_level_per_eV_per_atom": 0.27, "unenhanced_sommerfeld_coefficient_mJ_per_K2_per_mol_of_atoms": 0.65, "density_g_per_cm3": 17.26, "volume_Å3_per_atom": 15.89, "magnetic_order": "none", "formation_energy_with_spin_orbit_eV_per_atom": -0.993, "band_gap_with_spin_orbit_eV": 0.0, "states_at_fermi_level_with_spin_orbit_per_eV_per_atom": 0.28, "dimensions_of_bonding": 3, "is_polar": false, "nearest_neighbours_Å": {"Pt–Al": 2.76, "Pt–Pt": 2.76, "Zr–Pt": 2.81}, "neighbours": {"Zr1 and Zr2": "12 Pt at 2.81 to 2.86 Å [cuboctahedron]", "Pt1, Pt3 and Pt4": "4 Zr at 2.83 to 2.86 Å and 8 Pt at 2.83 to 2.84 Å [cuboctahedron]", "Pt2": "8 Pt at 2.76 Å and 4 Al at 2.83 Å [cuboctahedron]", "Pt5": "8 Pt (2 at 2.76, 4 at 2.83 and 2 at 2.84 Å), 2 Al at 2.76 Å and 2 Zr at 2.81 Å [cuboctahedron]", "Al": "12 Pt (8 at 2.76 and 4 at 2.83 Å) [cuboctahedron]"}, "shortest_distances_of_other_pairs_Å": {"Zr–Al": 3.88, "Zr–Zr": 4.0, "Al–Al": 4.0}, "lowest_mixture_of_other_formulas": [{"formula": "Zr2Pt9Al", "space_group": "P4/mmm", "share_of_atoms": 0.75, "formation_energy_eV_per_atom": -0.994, "structure_is_from": "Alexandria"}, {"formula": "ZrPt3", "space_group": "P6_3/mmc", "share_of_atoms": 0.25, "formation_energy_eV_per_atom": -1.119, "structure_is_from": "the Materials Project"}], "energy_above_that_mixture_meV_per_atom": 1}, "notes_on_the_results": {"notes": ["No lower state came from starting with parallel spins."]}, "run_times": {"relaxation_and_ground_state": ["The learned potential PET-MAD, first guess at the structure, which DFT may not use (16 atoms): 10 s on 4 vCPUs (AMD EPYC).", "Our DFT code, r²SCAN single point, 2 runs (16 atoms): 21 s (32 k-points, spin-polarised) and 24 s (243 k-points, light settings) on 4 vCPUs (Intel Xeon).", "Our DFT code, r²SCAN single point, 3 runs (16 atoms): from 10 s (864 k-points) to 15 s (243 k-points, spin-polarised, light settings) on 16 vCPUs, summing to 36 s.", "Our DFT code, r²SCAN relaxation (16 atoms, 243 k-points, 4 steps): 17 s on 16 vCPUs (Intel Xeon).", "Our DFT code, r²SCAN single point with band energies (16 atoms, 196 k-points, bands at 111 k-points): 25 s on 16 vCPUs (Intel Xeon).", "Our DFT code, r²SCAN single point with density of states (16 atoms, 98 k-points, 784-point k-mesh for the density of states): 22 s on 16 vCPUs (Intel Xeon).", "Our DFT code, r²SCAN+SOC single point with density of states (16 atoms, 98 k-points, 784-point k-mesh for the density of states): 71 s on 16 vCPUs (Intel Xeon).", "Together these used 49 vCPU-minutes."]}}